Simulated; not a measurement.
{"formula": "Na2CdRhF8", "space_group": "Cmmm", "property": "effective masses", "method": {"name": "r²SCAN without spin–orbit coupling or phonons, as the bare bands' conductivity masses, averaged over each edge's carriers at 300 K", "program": "The DFT code and BoltzTraP2 26.3.1"}, "notes": ["A carrier's mass is the harmonic mean over directions.", "The distance to the next band is the least at one k-point, among the states within 0.1 eV of the edge.", "The moments are held in their order, which a real crystal may have lost at 300 K. Another order, even of nearly the same energy, can halve or double a heavy mass.", "Values are capped at 50 mₑ. A heavier mass is only rough, and the interpolation's noise can make it far too light.", "The remaining notes are on the crystal's structure and ground state.", "r²SCAN can choose the wrong magnetic order, or give one to a crystal that really has none."], "caution": "Some of these results are doubtful; see the notes after them.", "values": {"electron_mass_mₑ": "over 50", "electron_masses_by_direction_mₑ": {"along a": "over 50", "along b": "over 50", "along c": "over 50"}, "electron_density_of_states_mass_mₑ": 28, "effective_density_of_conduction_states_at_300_K_per_cm3": 3.7e+21, "distance_to_the_next_conduction_band_of_its_spin_eV": 2.12, "hole_mass_mₑ": "over 50", "hole_masses_by_direction_mₑ": {"along a": 33, "along b": "over 50", "along c": "over 50"}, "hole_density_of_states_mass_mₑ": 21, "effective_density_of_valence_states_at_300_K_per_cm3": 2.4e+21, "distance_to_the_next_valence_band_of_its_spin_eV": 0.03}, "structure": {"cell": {"a": 6.926, "b": 7.145, "c": 6.876}, "sites": [["Na", "4k", 0, 0, 0.2475], ["Cd", "2b", 0.5, 0, 0], ["Rh", "2c", 0.5, 0, 0.5], ["F", "4g", 0.2022, 0, 0], ["F", "4h", 0.2263, 0, 0.5], ["F", "8n", 0, 0.3175, 0.2926]], "relaxed_in": "r²SCAN", "starting_structure": "a calculated one from the Alexandria database"}, "ground_state": {"method": "r²SCAN", "program": "dft", "energy_above_hull_meV_per_atom": 53, "magnetic_order": "antiferromagnetic", "kind_of_order_is_decided_in_this_method": false}, "notes_on_the_results": {"notes": ["Electrons: 76 mₑ along a, 1300 along b and 13000 along c, with a harmonic mean of 210. Their density-of-states mass, with all bands and valleys, is 27.8 mₑ. At the edge's own wavevector, the next band of its spin lies 2.15 eV higher. Among the states within 0.1 eV of the edge, that vertical distance falls to about 2.12 eV.", "Holes: 32.9 mₑ along a, 150 along b and 290 along c, with a harmonic mean of 74. Their density-of-states mass, with all bands and valleys, is 21.2 mₑ. At the edge's own wavevector, the next band of its spin lies 0.21 eV lower. Among the states within 0.1 eV of the edge, that vertical distance falls to about 0.03 eV.", "The gap of these bands, 0.54 eV, is well under HSE06's, 2.28, so their edges may be other states than the real ones, or have other shapes.", "The magnetic cell is twice as large as the crystal's primitive cell. That folds the bands, so the next band can be the same one, brought from another wavevector.", "The remaining notes are on the crystal's structure and ground state.", "The crystal's relaxation began in space group P2/m with 12 atoms in the primitive cell, and ended within 0.03 Å of the higher symmetry of space group Cmmm.", "The magnetic order is undecided, since the lowest states are too close to rank with confidence.", "The gap depends on the order: in r²SCAN and on the same k-points, another state, with a net moment of 1.0 μB per formula unit, has a gap that is 0.12 eV narrower.", "Without a U, the gap in r²SCAN of a compound with moments on an open d shell can be several times too narrow.", "The ground state leaves out spin–orbit coupling, which is strong on Rh, and can change or remove the moments, and with them the order and any gap."], "on_the_method": {"known_error": "We have no test on magnets or on bands as narrow as its electrons' and holes', whose masses depend strongly on the functional, and whose real carriers often hop as small polarons."}}, "run_times": {"this_property": ["r²SCAN single point with band energies, 5 runs (24 atoms, 128 k-points, spin-polarised): from 16 s (bands at 1 k-point) to 2.7 min (bands at 320 k-points) on 16 vCPUs (Intel Xeon), summing to 5.6 min.", "BoltzTraP2, band interpolation and Boltzmann transport (24 atoms, 10 bands, 159 irreducible k-points): 6 s on 4 vCPUs (AMD EPYC).", "Together these used 90 vCPU-minutes."]}}